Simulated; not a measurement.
{"material": "amorphous SiO₂/largely crystalline HfO₂ with an oxide layer of 50% Ga and 50% Sc, at 3.6×10¹⁴ cations/cm²", "family": "thinner and thicker dipole layers between amorphous silica and largely crystalline hafnia", "design": {"dopant": "Sc", "codopant": "Ga", "share": 50, "cations": 4}, "added_cations_1e14_per_cm2": {"Ga": 1.81, "Sc": 1.81}, "method": "Learned potentials made this structure. NEP89 quenched the two films, and PET-MAD relaxed them, and then, with every mass set to 25 u, melted the middle of the stack at 5000 K, held it at 3200 K for 4.5 ps, cooled it to 1400 K in 9 ps and then to 100 K, and relaxed it. r²SCAN at 500 eV (PAW, Γ point, dipole correction) then relaxed it for up to 12 steps, towards 0.12 eV/Å. Atoms tagged 0 stayed where the potentials put them, and those tagged 2 moved as one body. The undoped stacks' and crystalline oxides' values were calculated beforehand in the DFT code, with the same PAW files. A threshold shift is the vacuum step of a blank, which is the same stack with a layer of HfO₂, less this stack's. The blank's layer has as many cations as this one. What HSE06 adds to the blank is taken from a blank with eight. No cell was tested for whether bonds still join the silica to the hafnia.", "check_against_measurements": "At this dose the method failed its check. With La, Al and Y, mean shifts from the blank were 0.165 V off, where predicting no shift gives 0.166, though the three came out in the measured order. From the stack with no layer, which wasn't the check's zero, they were 0.05 V off. The measured values were interpolated or scaled from other doses, and the other elements and quantities are unchecked at this one. No measured shift was compared for Ga. Measured with Sc alone, in other stacks: −0.05 V for a whole film of its oxide, with fixed charge taken out (Adachi et al., ECS Transactions 11(4), 157, 2007).", "limits": "There is no silicon channel, gate metal or fixed charge, and the layer was put at the interface by hand. The potentials have no explicit long-range electrostatics. PET-MAD's energies favour large dipoles more than r²SCAN's do, so it probably exaggerates differences between layers. The slab's free faces can set its gap. The melt's height is fixed by an assumed volume for each oxide, which the added thickness mostly repeats.", "note": "This is one small glass. Its step scatters from glass to glass by 0.6 to 1.2 V, depending on the layer, so only the mean of many is a prediction. A state's shares are as the DFT code divides it among the atoms, and another division would give other shares.", "zero_of_the_shifts": "The blank only adds HfO₂ to HfO₂, which should shift nothing, yet its vacuum step lies 0.21 ± 0.05 V from that of the stack with no layer, for an unknown cause. So the zero of these shifts is unsure by about that much, and those from the blank were mostly more negative than the measured ones. This layer's mean shift is negative from the blank and positive from the stack with no layer, so the calculation doesn't show which way it moves a threshold.", "threshold_shift_of_all_cells_V": {"mean": -0.055, "standard_error": 0.077, "cells": 127, "mean_from_the_stack_with_no_layer": 0.153}, "r2SCAN": {"vacuum_step_hafnia_less_silica_eV": -1.805, "slab_gap_eV": 4.179, "highest_filled_state_shares": {"O": 0.92, "Si": 0.0, "Hf": 0.06, "Sc": 0.0, "Ga": 0.02}, "lowest_empty_state_shares": {"O": 0.39, "Si": 0.0, "Hf": 0.6, "Sc": 0.01, "Ga": 0.0}, "threshold_shift_V": -0.033, "largest_force_left_eV_per_angstrom": 1.041, "dopants": {"Ga": {"effective_coordination_number": 4.4, "oxygen_bond_angstrom": 1.9, "share_of_its_oxygens_on_Si": 0.1, "share_of_its_oxygens_on_Hf": 0.9}, "Sc": {"effective_coordination_number": 4.85, "oxygen_bond_angstrom": 2.056, "share_of_its_oxygens_on_Si": 0.27, "share_of_its_oxygens_on_Hf": 0.91}}, "Si_O_Si_bridges": 44, "oxygens_on_one_Si": 8, "O_O_bonds": 0}, "structure_from_the_learned_potentials": {"cell_angstrom": [10.5, 10.5, 27.0], "elements": "O Si Si O O Si Si O O Si O O O O O O Si Si O O O O O Si O O O O O Si O O Si Si Si O O O O O Si O Si O O Si O Si O O O O O O Si Si Si O Si O Si O O O O O Si Si Si O O O O O O O Hf O O Hf Hf O Hf O Hf O O Hf O O O Hf O O Hf O Hf O O Hf O O O O Hf O O O Hf Hf O O O Hf O Hf O Hf O O O Hf O Hf O Hf O O O Hf O O Hf O O Hf O Hf O O O Hf O O O Sc O O Ga Sc O O O Ga", "tags": "0111011010010010000011001111000001011000110100110100011000110100110110001221211212112121121222211112112222122112222121112112211212111221221121221111111111", "positions_angstrom": [[3.617, 1.126, 7.17], [0.337, 0.71, 11.427], [7.889, 0.843, 11.633], [8.026, 1.117, 10.01], [2.63, 7.328, 5.344], [7.196, 6.448, 11.628], [2.221, 2.863, 12.781], [6.095, 4.151, 5.581], [6.941, 7.305, 12.968], [1.507, 3.139, 5.966], [9.418, 0.23, 5.798], [2.242, 8.224, 9.887], [2.141, 4.634, 5.727], [0.182, 6.115, 5.79], [5.636, 2.683, 10.016], [10.441, 2.784, 5.634], [6.279, 2.517, 5.771], [1.749, 6.162, 6.12], [7.219, 9.412, 6.649], [8.988, 1.961, 7.72], [2.799, 2.808, 14.326], [9.405, 0.455, 12.117], [2.459, 2.173, 5.07], [8.832, 9.543, 6.75], [8.143, 5.198, 12.202], [4.79, 8.611, 10.876], [10.275, 8.278, 10.207], [3.638, 8.193, 16.842], [9.32, 8.074, 6.354], [2.61, 7.685, 8.439], [4.846, 8.746, 6.11], [6.202, 2.205, 7.37], [6.778, 5.261, 6.571], [6.417, 8.271, 14.18], [9.443, 6.507, 6.726], [0.095, 1.115, 9.858], [4.627, 0.633, 11.609], [1.699, 2.822, 7.561], [9.465, 6.393, 8.357], [7.808, 2.2, 5.319], [1.149, 8.415, 11.041], [5.823, 6.28, 10.698], [3.26, 8.761, 5.887], [10.32, 5.708, 10.649], [5.09, 1.649, 5.054], [9.194, 1.832, 6.096], [3.131, 1.639, 9.693], [5.361, 9.711, 11.929], [9.324, 9.931, 8.249], [8.095, 7.171, 10.509], [3.969, 6.852, 8.753], [2.619, 8.9, 7.365], [6.53, 4.688, 8.071], [1.279, 9.917, 11.594], [4.327, 1.984, 10.772], [3.077, 2.262, 8.197], [6.088, 8.315, 7.017], [6.265, 6.781, 6.526], [9.539, 6.879, 9.874], [1.093, 1.897, 12.24], [3.602, 1.123, 5.54], [3.577, 2.966, 11.866], [8.343, 5.433, 6.226], [1.749, 6.509, 7.727], [6.94, 10.029, 11.741], [1.242, 7.324, 12.259], [5.746, 3.326, 8.448], [9.235, 0.912, 8.958], [5.152, 7.475, 9.762], [5.972, 8.356, 8.649], [3.092, 10.142, 5.037], [4.138, 3.494, 8.298], [6.687, 2.678, 18.327], [0.24, 7.917, 19.94], [0.289, 9.668, 21.894], [9.487, 2.915, 17.835], [1.654, 9.666, 20.42], [4.104, 6.076, 18.121], [7.475, 9.378, 14.667], [6.903, 2.66, 20.438], [10.253, 7.831, 17.845], [5.492, 0.914, 19.95], [7.963, 2.723, 16.556], [6.572, 4.351, 16.412], [9.495, 4.411, 21.53], [1.903, 9.347, 14.476], [8.347, 9.664, 21.96], [2.551, 2.637, 16.613], [3.883, 4.506, 16.107], [8.015, 4.41, 20.151], [1.424, 4.403, 16.615], [6.903, 6.161, 20.438], [3.09, 9.664, 21.954], [8.349, 6.164, 21.96], [1.654, 2.666, 20.417], [6.358, 9.655, 18.037], [2.571, 6.273, 16.796], [5.176, 9.097, 13.445], [6.601, 1.161, 16.282], [6.906, 9.662, 20.434], [8.554, 7.913, 16.635], [1.378, 9.717, 18.204], [5.533, 2.66, 21.91], [5.488, 4.409, 19.952], [1.653, 6.166, 20.42], [2.769, 7.917, 20.136], [1.474, 2.505, 18.344], [8.018, 7.912, 20.146], [9.493, 7.913, 21.53], [5.24, 4.433, 17.866], [6.711, 6.202, 18.146], [5.489, 7.905, 19.951], [8.348, 2.66, 21.963], [9.495, 0.913, 21.529], [5.534, 6.158, 21.91], [2.36, 9.701, 16.338], [0.238, 4.415, 19.938], [5.337, 1.062, 17.812], [9.088, 0.998, 16.245], [8.476, 4.063, 15.032], [0.29, 2.666, 21.895], [3.669, 4.754, 14.166], [1.285, 1.076, 16.237], [4.236, 4.414, 21.532], [5.533, 9.662, 21.901], [10.489, 5.566, 12.586], [1.298, 6.272, 18.382], [2.772, 0.914, 20.134], [1.058, 7.775, 16.34], [4.237, 7.913, 21.532], [9.417, 5.802, 17.563], [6.187, 7.289, 15.519], [0.016, 0.974, 17.805], [2.768, 4.418, 20.136], [0.289, 6.164, 21.896], [7.887, 9.901, 16.529], [0.243, 0.92, 19.938], [4.238, 0.913, 21.53], [9.353, 9.742, 18.046], [4.119, 2.751, 17.956], [8.02, 0.912, 20.143], [7.81, 6.031, 16.355], [3.091, 2.665, 21.946], [3.091, 6.167, 21.951], [10.188, 6.661, 14.14], [5.313, 7.742, 17.809], [5.47, 4.656, 13.543], [3.784, 0.634, 16.642], [1.248, 7.689, 14.272], [7.252, 3.823, 13.396], [7.375, 2.097, 12.495], [2.688, 6.427, 14.671], [1.665, 4.419, 12.84], [0.133, 4.429, 17.987]]}, "structure_after_r2SCAN": {"cell_angstrom": [10.5, 10.5, 27.0], "elements": "O Si Si O O Si Si O O Si O O O O O O Si Si O O O O O Si O O O O O Si O O Si Si Si O O O O O Si O Si O O Si O Si O O O O O O Si Si Si O Si O Si O O O O O Si Si Si O O O O O O O Hf O O Hf Hf O Hf O Hf O O Hf O O O Hf O O Hf O Hf O O Hf O O O O Hf O O O Hf Hf O O O Hf O Hf O Hf O O O Hf O Hf O Hf O O O Hf O O Hf O O Hf O Hf O O O Hf O O O Sc O O Ga Sc O O O Ga", "tags": "0111011010010010000011001111000001011000110100110100011000110100110110001221211212112121121222211112112222122112222121112112211212111221221121221111111111", "positions_angstrom": [[3.617, 1.126, 7.17], [0.323, 0.752, 11.362], [7.863, 0.95, 11.555], [8.024, 1.205, 9.951], [2.63, 7.328, 5.344], [7.078, 6.438, 11.556], [2.222, 2.978, 12.622], [6.095, 4.151, 5.581], [7.047, 7.493, 12.774], [1.507, 3.139, 5.966], [9.418, 0.23, 5.798], [2.159, 8.158, 9.882], [2.141, 4.634, 5.727], [0.182, 6.115, 5.79], [5.66, 2.719, 10.007], [10.441, 2.784, 5.634], [6.279, 2.517, 5.771], [1.749, 6.162, 6.12], [7.219, 9.412, 6.649], [8.988, 1.961, 7.72], [3.068, 2.96, 14.024], [9.383, 0.658, 12.093], [2.459, 2.173, 5.07], [8.832, 9.543, 6.75], [8.062, 5.258, 12.19], [4.714, 8.764, 10.821], [10.134, 8.174, 10.188], [4.185, 8.469, 16.332], [9.32, 8.074, 6.354], [2.61, 7.685, 8.439], [4.846, 8.746, 6.11], [6.202, 2.205, 7.37], [6.778, 5.261, 6.571], [6.669, 8.568, 13.919], [9.443, 6.507, 6.726], [0.103, 1.159, 9.797], [4.577, 0.807, 11.678], [1.699, 2.822, 7.561], [9.465, 6.393, 8.357], [7.808, 2.2, 5.319], [1.008, 8.382, 10.972], [5.645, 6.366, 10.737], [3.26, 8.761, 5.887], [10.192, 5.582, 10.788], [5.09, 1.649, 5.054], [9.194, 1.832, 6.096], [3.143, 1.625, 9.681], [5.329, 9.867, 11.844], [9.324, 9.931, 8.249], [7.954, 6.992, 10.331], [3.969, 6.852, 8.753], [2.619, 8.9, 7.365], [6.53, 4.688, 8.071], [1.138, 9.887, 11.485], [4.314, 2.094, 10.726], [3.077, 2.262, 8.197], [6.088, 8.315, 7.017], [6.265, 6.781, 6.526], [9.478, 6.721, 9.913], [1.244, 1.86, 12.118], [3.602, 1.123, 5.54], [3.54, 3.228, 11.645], [8.343, 5.433, 6.226], [1.749, 6.509, 7.727], [6.9, 10.144, 11.586], [1.082, 7.335, 12.215], [5.746, 3.326, 8.448], [9.235, 0.917, 8.933], [5.092, 7.561, 9.76], [5.972, 8.356, 8.649], [3.092, 10.142, 5.037], [4.138, 3.494, 8.298], [7.406, 3.102, 17.682], [0.894, 8.254, 19.363], [0.943, 10.005, 21.318], [10.182, 3.262, 17.213], [2.309, 10.003, 19.843], [4.776, 6.319, 17.52], [7.784, 9.677, 14.229], [7.557, 2.996, 19.861], [10.874, 8.264, 17.373], [6.146, 1.251, 19.373], [8.741, 3.037, 15.891], [7.371, 4.7, 15.512], [10.149, 4.747, 20.953], [2.355, 9.518, 13.972], [9.001, 10.001, 21.383], [3.211, 2.917, 16.135], [4.471, 4.778, 15.492], [8.669, 4.746, 19.574], [2.036, 4.707, 16.108], [7.557, 6.497, 19.861], [3.744, 10.001, 21.377], [9.003, 6.501, 21.383], [2.308, 3.002, 19.84], [6.978, 10.035, 17.464], [3.205, 6.559, 16.259], [5.282, 9.292, 13.397], [7.25, 1.592, 15.677], [7.561, 9.998, 19.857], [9.17, 8.376, 16.166], [1.94, 9.945, 17.616], [6.187, 2.997, 21.334], [6.142, 4.746, 19.375], [2.307, 6.503, 19.843], [3.423, 8.254, 19.559], [2.115, 2.802, 17.81], [8.672, 8.248, 19.57], [10.147, 8.249, 20.953], [6.036, 4.792, 17.162], [7.357, 6.439, 17.597], [6.143, 8.242, 19.374], [9.002, 2.996, 21.386], [10.15, 1.25, 20.952], [6.188, 6.495, 21.334], [2.961, 9.975, 15.737], [0.892, 4.752, 19.361], [5.992, 1.441, 17.228], [9.755, 1.291, 15.657], [9.325, 3.951, 14.058], [0.945, 3.002, 21.318], [3.832, 4.921, 13.6], [1.924, 1.33, 15.738], [4.89, 4.75, 20.955], [6.187, 9.999, 21.324], [10.206, 5.315, 12.773], [1.944, 6.618, 17.826], [3.426, 1.251, 19.557], [1.569, 8.029, 15.803], [4.891, 8.25, 20.955], [10.019, 6.194, 17.086], [6.673, 7.652, 15.303], [0.652, 1.29, 17.254], [3.422, 4.755, 19.559], [0.943, 6.501, 21.319], [8.465, 10.279, 15.996], [0.897, 1.256, 19.361], [4.892, 1.249, 20.954], [9.92, 10.149, 17.576], [4.841, 3.127, 17.388], [8.674, 1.249, 19.566], [8.598, 6.539, 15.738], [3.745, 3.002, 21.37], [3.745, 6.504, 21.374], [10.108, 6.709, 14.195], [5.916, 8.027, 17.257], [5.593, 4.906, 12.942], [4.419, 0.933, 16.137], [1.536, 7.859, 13.912], [7.223, 3.879, 13.313], [7.266, 2.187, 12.386], [3.041, 6.651, 14.157], [1.571, 4.461, 12.752], [0.75, 4.821, 17.443]]}, "run_times": ["melt and quench of 2 cells with the learned potential PET-MAD, 64 runs (154 atoms): 1,962 to 5,348 s each on 4 vCPUs (AMD EPYC, Intel Xeon).", "r²SCAN relaxation, 128 runs (154 atoms): 89 to 797 s each on 16 vCPUs (AMD EPYC, Intel Xeon).", "HSE06 single point, 4 runs (154 atoms): 390 to 873 s each on 16 vCPUs (AMD EPYC, Intel Xeon)."]}